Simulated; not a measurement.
{"formula": "C8H8Ag2N4O5S", "space_group": "P-1", "property": "orbital make-up of the electronic states", "method": {"name": "r²SCAN+rVV10, with Löwdin's projections of the states", "program": "our DFT code", "known_error": "In our tests on 61 crystals, our DFT code and VASP agreed within 0.05 eV on a centre and 1 point on a share nine times in ten, but another choice of orbitals often changes a share by 10 to 60% of itself, and typically moves a centre by 0.1 eV, or by 0.3 for an early metal's d and 0.7 for a metal's p."}, "notes": ["Our DFT code projects the states on free atoms' orbitals, made orthogonal by Löwdin's method, and our own script averages over energy, so counts and shares are approximate.", "A shell's centre is the mean energy of the middle 80% of its filled states, over all its element's atoms, and its marks are the means around their 10% and 90% points. Its count includes its share of the bonds, so a formally empty shell has one too.", "What a shell has below the lowest energy that is counted, as in the 2s bands of N, O and F, is left out, so its count can be short.", "Energies are from the valence-band top, and states are counted down to −12 eV. A shell may have gaps between its marks, so its centre is a mean and needn't be a level. Weight in a distant band can pull a mark far out, and the centre too.", "The shares of the highest filled and the lowest empty state are means over any states that are degenerate with them. Those within 0.3 eV can differ, since a flatter band nearby can outweigh that state.", "The rest of the states lies in shells that aren't named, such as most elements' outer s, or in no orbital, as between the atoms. Most metals' empty p shells aren't projected on, so their neighbours' counts and shares take in part of that weight.", "The remaining notes are on the crystal's structure and ground state.", "r²SCAN+rVV10 puts Cu's and Ag's filled d levels too high, so such a compound's gap is typically 0.6 to 1.1 eV too narrow, and can close."], "values": {"filled_shells": {"Ag 4d": {"electrons_per_atom": 9.8, "centre_eV": -1.8, "lower_mark_eV": -3.7, "upper_mark_eV": -0.5}, "C 2p": {"electrons_per_atom": 2.6, "centre_eV": -6.0, "lower_mark_eV": -9.8, "upper_mark_eV": -2.7}, "O 2p": {"electrons_per_atom": 5.0, "centre_eV": -3.52, "lower_mark_eV": -7.5, "upper_mark_eV": -0.9}, "N 2p": {"electrons_per_atom": 3.0, "centre_eV": -5.15, "lower_mark_eV": -8.6, "upper_mark_eV": -1.8}, "H 1s": {"electrons_per_atom": 0.6, "centre_eV": -6.92, "lower_mark_eV": -9.2, "upper_mark_eV": -4.1}, "S 3p": {"electrons_per_atom": 1.2, "centre_eV": -6.59, "lower_mark_eV": -7.4, "upper_mark_eV": -3.8}}, "shares_within_0.3_eV_of_the_valence_band_top_percent": {"Ag 4d": 49, "O 2p": 26, "N 2p": 12, "C 2p": 3, "the rest": 9}, "shares_within_0.3_eV_of_the_conduction_band_bottom_percent": {"C 2p": 52, "N 2p": 42, "Ag 4d": 3, "O 2p": 1, "the rest": 3}, "shares_of_the_highest_filled_state_percent": {"Ag 4d": 47, "O 2p": 22, "N 2p": 16, "C 2p": 4, "the rest": 11}, "shares_of_the_lowest_empty_state_percent": {"C 2p": 51, "N 2p": 42, "Ag 4d": 2, "O 2p": 1, "the rest": 4}}, "structure": {"cell": {"a": 7.318, "b": 8.234, "c": 10.942, "alpha": 66.75, "beta": 89.49, "gamma": 68.16}, "sites": [["Ag", "2i", 0.1012, 0.1731, 0.4314], ["Ag", "2i", 0.2341, 0.3599, 0.6295], ["C", "2i", 0.0595, 0.7182, 0.8614], ["C", "2i", 0.1677, 0.6075, 0.9909], ["C", "2i", 0.2953, 0.4178, 0.0229], ["C", "2i", 0.3082, 0.3572, 0.9185], ["C", "2i", 0.412, 0.286, 0.1574], ["C", "2i", 0.4267, 0.7817, 0.6298], ["C", "2i", 0.456, 0.3528, 0.2464], ["C", "2i", 0.4843, 0.0848, 0.2035], ["O", "2i", 0.0743, 0.8309, 0.1901], ["O", "2i", 0.1091, 0.8652, 0.3981], ["O", "2i", 0.1424, 0.5567, 0.4022], ["O", "2i", 0.2677, 0.98, 0.9946], ["O", "2i", 0.3986, 0.6807, 0.3276], ["N", "2i", 0.0693, 0.648, 0.7695], ["N", "2i", 0.1969, 0.4676, 0.7976], ["N", "2i", 0.3505, 0.9705, 0.5964], ["N", "2i", 0.3979, 0.0373, 0.6791], ["H", "2i", 0.0402, 0.1316, 0.1712], ["H", "2i", 0.1454, 0.6695, 0.0637], ["H", "2i", 0.1618, 0.0524, 0.9165], ["H", "2i", 0.2041, 0.9214, 0.069], ["H", "2i", 0.3879, 0.739, 0.5551], ["H", "2i", 0.4131, 0.2155, 0.9327], ["H", "2i", 0.4075, 0.5043, 0.2236], ["H", "2i", 0.4461, 0.0193, 0.1447], ["S", "2i", 0.1844, 0.7326, 0.331]], "relaxed_in": "r²SCAN+rVV10", "starting_structure": "a measured one from the Crystallography Open Database"}, "ground_state": {"method": "r²SCAN+rVV10", "program": "our DFT code", "energy_above_hull_meV_per_atom": 308, "magnetic_order": "none"}, "run_times": {"this_property": ["Our DFT code, r²SCAN+rVV10 single point with density of states (56 atoms, 48 k-points, 432-point k-mesh for the density of states): 2.5 min on 16 vCPUs (AMD EPYC)."]}}